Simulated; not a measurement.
{"formula": "Li2PbGeS4", "space_group": "I-42m", "property": "the band gap in LAK, TASK, mTASK or HLE17, semilocal stand-ins for a hybrid", "method": {"name": "a meta-GGA made for gaps, starting from the crystal as relaxed in r²SCAN", "program": "VASP 6.6.1", "settings": {"functional": "TASK"}, "run_in": "TASK", "in_general": "Each meta-GGA is self-consistent on the ground state's structure and magnetic order, without spin–orbit coupling. In our tests against measured gaps, mean errors for s–p semiconductors and wide-gap insulators were: TASK +0.1 and −0.5 eV, mTASK +0.4 and +0.5, LAK −0.2 and −2.4, HLE17 −0.3 and −1.7, and r²SCAN −0.6 and −2.5. All were low for oxides with empty d shells, and TASK averaged −0.7 in oxides and fluorides. VASP gives the levels, and our own scripts find the band edges. Any check in GPAW calls Libxc through a wrapper of our own for LAK and HLE17, and makes some of its PAW files afresh.", "caveats": ["With Tl, Pb or Bi, TASK's gaps lay 0.9 eV over the measured ones on average in our 15 tests, partly for want of spin–orbit coupling."]}, "notes": ["With Tl, Pb or Bi, TASK's gaps lay 0.9 eV over the measured ones on average in our 15 tests, partly for want of spin–orbit coupling."], "structure": {"cell": {"a": 6.523, "c": 7.871}, "sites": [["Li", "4d", 0, 0.5, 0.25], ["Pb", "2a", 0, 0, 0], ["Ge", "2b", 0, 0, 0.5], ["S", "8i", 0.197, 0.197, 0.3388]], "relaxed_in": "r²SCAN", "starting_structure": "a measured one from the Crystallography Open Database"}, "values": {"band_gap_in_TASK_in_eV": 3.36, "excess_of_the_least_direct_gap_over_the_band_gap_in_TASK_in_eV": 0.08}, "notes_on_the_results": {"notes": ["Band gap in TASK, by VASP, on the structure that r²SCAN gave: 3.36 eV, indirect, from the zone-boundary point k = (0.5, 0, 0.5) to a point near k = (0.29, 0.29, 0.57). The least direct gap is 3.44 eV, at a point near k = (0.7, 0, 0.15). Here k is in the reciprocal axes of the conventional cell.", "Band gap in r²SCAN itself, by our DFT code in the ground state: 2.64 eV, indirect, from the zone-boundary point k = (0.5, 0, 0.5) to a point near k = (0.29, 0.29, 0.57)."]}, "run_times": {"this_calculation": ["VASP, TASK ground state and band-edge search (8 atoms, 75 k-points): 2.1 min on 16 vCPUs (Intel Xeon)."]}}